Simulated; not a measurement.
{"formula": "Ba3Al2Ge2", "space_group": "Immm", "property": "surface energy and work function", "of": {"face": "(0 1 3)", "termination": "Ba, with Al at 0.58 Å beneath it as cut"}, "method": {"name": "r²SCAN on a slab", "program": "dft", "known_error": "In our r²SCAN tests, work functions were 0.2 eV too low on average and up to 0.7 (37 faces of 16 crystals), and five elements' mean surface energies within 21% of measurement; compounds' are untested."}, "notes": ["The surface stress is rough: in our test on one face of a metal, it went from 0.8 to 1.9 N/m with the mesh and the thickness.", "The cut breaks 10.9 Ba–Al (3.52 to 3.62 Å), 10.9 Ba–Ba (4.28 to 4.29 Å), 10.9 Ba–Ge (3.52 to 3.74 Å) and 1.8 Al–Al (2.59 Å) bonds per nm², for the two new faces together.", "The slab is bare and stoichiometric. A learned potential (PET-OMat) chose its cut and starting positions, from which r²SCAN relaxed it. A reconstruction may have been missed, and no other thickness was tried."], "values": {"surface_energy_J_per_m2": 0.71, "work_function_eV": 1.88, "tensile_surface_stress_averaged_over_directions_N_per_m": 0.6, "outer_atoms_move_out_from_slab_middle_A": {"Ba": -0.15}}, "structure": {"cell": {"a": 4.348, "b": 5.165, "c": 20.018}, "sites": [["Ba", "2a", 0, 0, 0], ["Ba", "4j", 0.5, 0, 0.1839], ["Al", "4i", 0, 0, 0.4353], ["Ge", "4j", 0.5, 0, 0.3651]], "relaxed_in": "r²SCAN", "starting_structure": "a calculated one from the Materials Project", "slab": {"atoms": 28, "thickness_A": 16.3, "surface_cell": {"a": 4.35, "b": 12.84, "gamma": 80.3}}}, "ground_state": {"method": "r²SCAN", "program": "dft", "energy_above_hull_meV_per_atom": 0, "magnetic_order": "none"}, "run_times": {"this_property": ["The learned potential PET-OMat, first guess at the structure, which DFT may not use (7 atoms): 8 s on 4 vCPUs (AMD EPYC).", "The learned potential PET-OMat, screening and relaxations of candidate slabs, 3 runs (at most 112 atoms): from 39 s (1 face) to 2.5 min (13 faces) on 16 vCPUs (AMD EPYC), summing to 3.9 min.", "r²SCAN relaxation in a fixed cell, 4 runs (cell with vacuum): from 18 s (14 atoms, 63 k-points, 4 steps) to 87 s (21 atoms, 36 k-points, 5 steps) on 16 vCPUs (AMD EPYC), summing to 3.9 min.", "r²SCAN single point, 8 runs: from 19 s (14 atoms, 143 k-points, cell with vacuum) to 94 s (21 atoms, 78 k-points, cell with vacuum) on 16 vCPUs (AMD EPYC), summing to 6.1 min.", "Together these used 3.7 vCPU-hours.", "These runs were for 4 cuts of its faces together."]}}